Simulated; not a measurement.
{"formula": "Sr3Ag2Fe2O5S2", "space_group": "I4/mmm", "property": "electric field gradients and quadrupole couplings", "method": {"name": "r²SCAN", "program": "dft", "known_error": "In our tests on 74 crystals, none a known magnet or with a U, 83 quadrupole couplings lay typically 10% from the measured ones, but small ones can be far off, and in four salts with nearly degenerate d orbitals Fe's Mössbauer splittings were mostly 1.6 to 3 times too large."}, "notes": ["The gradients are for atoms at rest. Vzz is the tensor's principal value of largest size. A coupling is the size of eQVzz/h, for the isotope's tabulated quadrupole moment Q (Stone, IAEA, INDC(NDS)-0833, 2021). A site's number counts its element's sites in the structure's order.", "The gradients are those of the magnetic state, whose order, uneven filling of the orbitals or slight distortion can give a site a gradient or an asymmetry that the structure's symmetry forbids. Where it makes a site's atoms differ, the largest is given. An NQR line leaves out the hyperfine field of that order, which would split it.", "The remaining notes are on the crystal's structure and ground state.", "r²SCAN can choose the wrong magnetic order, or give one to a crystal that really has none."], "caution": "The crystal's structure or ground state is in some doubt; see the notes after the results.", "values": {"sites": {"Ag": {"Vzz_1e21_V_per_m2": -2.08, "asymmetry": 0.0}, "Sr1": {"Vzz_1e21_V_per_m2": -0.021, "asymmetry": 0.0, "isotope": "87Sr", "quadrupole_coupling_size_MHz": 0.156, "highest_NQR_line_MHz": 0.026}, "Sr2": {"Vzz_1e21_V_per_m2": 0.65, "asymmetry": 0.0, "isotope": "87Sr", "quadrupole_coupling_size_MHz": 4.79, "highest_NQR_line_MHz": 0.799}, "Fe": {"Vzz_1e21_V_per_m2": 4.91, "asymmetry": 0.0}, "O1": {"Vzz_1e21_V_per_m2": 5.58, "asymmetry": 0.0, "Vzz_axis": "along c (towards a neighbouring Fe)", "isotope": "17O", "quadrupole_coupling_size_MHz": 3.45, "highest_NQR_line_MHz": 1.04}, "O2": {"Vzz_1e21_V_per_m2": 5.61, "asymmetry": 0.69, "Vzz_axis": "at right angles to c (towards a neighbouring Fe)", "isotope": "17O", "quadrupole_coupling_size_MHz": 3.47, "highest_NQR_line_MHz": 0.967}, "S": {"Vzz_1e21_V_per_m2": 6.75, "asymmetry": 0.0, "isotope": "33S", "quadrupole_coupling_size_MHz": 11.3, "highest_NQR_line_MHz": 5.66}}}, "structure": {"cell": {"a": 3.954, "c": 27.646}, "sites": [["Ag", "4d", 0, 0.5, 0.25], ["Sr", "2a", 0, 0, 0], ["Sr", "4e", 0, 0, 0.1339], ["Fe", "4e", 0, 0, 0.4325], ["O", "2b", 0, 0, 0.5], ["O", "8g", 0, 0.5, 0.0766], ["S", "4e", 0, 0, 0.3157]], "relaxed_in": "r²SCAN", "starting_structure": "a calculated one from the Alexandria database"}, "ground_state": {"method": "r²SCAN", "program": "dft", "energy_above_hull_meV_per_atom": 27, "magnetic_order": "antiferromagnetic"}, "notes_on_the_results": {"notes": ["By Löwdin's projections, O1's p orbital along the axis of Vzz holds 1.60 electrons, and the two across it 1.73 each on average; O2's p orbital along the axis of Vzz holds 1.63 electrons, and the two across it 1.73 each on average. These counts move charge from anions to cations, so they compare only between sites with like neighbours, and to about 0.03 electron. In our tests an imbalance of under 0.2 electron followed the gradient poorly.", "The remaining notes are on the crystal's structure and ground state.", "Without a U, the gap in r²SCAN of a compound with moments on an open d shell can be several times too narrow."]}, "run_times": {"this_property": ["r²SCAN single point with electric field gradients (28 atoms, 100 k-points, spin-polarised): 35 s on 16 vCPUs (AMD EPYC).", "r²SCAN single point (28 atoms, 100 k-points, spin-polarised): 54 s on 16 vCPUs (AMD EPYC).", "Together these used 24 vCPU-minutes."]}}